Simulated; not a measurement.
{"formula": "PtCr2Te6", "space_group": "P-31m", "property": "Bader charges", "method": {"name": "r²SCAN+rVV10, with Bader's analysis of the density", "program": "our DFT code", "known_error": "In our tests on over 100 crystals, our DFT code's and VASP's mean charges of an element differed by 0.01 e in the median, and by about 0.3 e at most, in perchlorates, where our DFT code's match a calculation with all the electrons."}, "notes": ["A Bader charge is not an oxidation state: in a salt it's usually smaller, and in an alloy it also counts how the atoms share the space.", "Our own script averages the atoms' charges, and gives any maximum of the density on a bond between two like atoms of a non-metal or metalloid to those atoms.", "Electrons between the atoms, as in an electride, count as an atom's unless the density has a maximum there.", "The values leave out spin–orbit coupling.", "The remaining notes are on the crystal's structure and ground state.", "r²SCAN+rVV10 can give a metal moments that are too large, or that the real one lacks, and can choose the wrong order."], "values": {"mean_charges_e": {"Pt": -0.4, "Cr": 0.93, "Te": -0.24}, "mean_basin_volumes_Å3": {"Pt": 20.6, "Cr": 12.1, "Te": 31.6}}, "structure": {"cell": {"a": 6.813, "c": 5.835}, "sites": [["Pt", "1a", 0, 0, 0], ["Cr", "2c", "1/3", "2/3", 0], ["Te", "6k", 0.3324, 0, 0.2516]], "relaxed_in": "r²SCAN+rVV10", "starting_structure": "a calculated one from the Alexandria database"}, "ground_state": {"method": "r²SCAN+rVV10", "program": "our DFT code", "energy_above_hull_meV_per_atom": 26, "magnetic_order": "antiferromagnetic"}, "run_times": {"this_property": ["Our DFT code, r²SCAN+rVV10 single point with Bader charges (18 atoms, 320 k-points, spin-polarised): 87 s on 16 vCPUs (AMD EPYC)."]}}